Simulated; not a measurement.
{"formula": "Ti3SiN2", "space_group": "P6_3/mmc", "property": "plasma frequency and Fermi velocity", "method": {"name": "r²SCAN", "program": "The DFT code and BoltzTraP2 26.3.1", "known_error": "In our tests on 28 metals, its plasma frequencies missed the measured ones by 13% in the median and were mostly too high, most of all in the magnets Fe and FeSn, at 1.7 and 2.6 times the measured."}, "notes": ["BoltzTraP2 interpolated the bands from 920 irreducible k-points. The sums over the Fermi surface are at 300 K, without spin–orbit coupling. The plasma frequency is Drude's, unscreened. All electrons are taken to have one mean free path λ, which isn't calculated. Correlations that make electrons heavier are left out."], "structure": {"cell": {"a": 2.97, "c": 17.755}, "sites": [["Ti", "2a", 0, 0, 0], ["Ti", "4f", "1/3", "2/3", 0.1366], ["Si", "2b", 0, 0, 0.25], ["N", "4f", "1/3", "2/3", 0.569]], "relaxed_in": "r²SCAN", "starting_structure": "a calculated one from the Open Quantum Materials Database"}, "values": {"plasma_frequency_eV": 3.15, "rms_fermi_velocity_1e5_m_per_s": 3.33, "resistivity_times_mean_free_path_1e-16_ohm_m2": 17.4, "lowest_plasma_frequency_eV": 2.99, "highest_plasma_frequency_eV": 3.23, "resistivity_times_mean_free_path_along_best_axis_1e-16_ohm_m2": 15.9, "resistivity_times_mean_free_path_along_worst_axis_1e-16_ohm_m2": 21.3}, "ground_state": {"method": "r²SCAN", "program": "dft", "energy_above_hull_meV_per_atom": 42, "magnetic_order": "none"}, "notes_on_the_results": {"notes": ["The plasma frequency is 3.23 eV in the ab plane and 2.99 along c, with a root mean square of 3.15.", "The resistivity times λ is 15.9 × 10⁻¹⁶ Ω m² in the ab plane and 21.3 along c, with a harmonic mean of 17.4."]}, "run_times": {"this_property": ["r²SCAN single point with band energies (12 atoms, 507 k-points, bands at 60 k-points): 14 s on 4 vCPUs (AMD EPYC).", "r²SCAN single point with band energies, 6 runs (12 atoms, 507 k-points): from 7 s (bands at 156 k-points) to 15 s (bands at 920 k-points) on 16 vCPUs (AMD EPYC), summing to 66 s.", "BoltzTraP2, band interpolation and Boltzmann transport, 4 runs (12 atoms, 8 bands): from 4 s (156 irreducible k-points) to 10 s (920 irreducible k-points) on 4 vCPUs (Intel Xeon), summing to 25 s.", "Together these used 20 vCPU-minutes."]}}